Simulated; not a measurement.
{"formula": "Ag2PdF6", "space_group": "P-31m", "property": "band gap", "method": {"name": "HSE06, without phonons or spin–orbit coupling, but for the values that name the coupling", "program": "dft", "known_error": "We have no test on such crystals, and in our tests on nine compounds of Pd, Pt or Ir without moments, none an oxide, fluoride or chloride, HSE06 missed the measured gap by 0.3 eV on average, either way."}, "notes": ["HSE06's band edges were sought on its k-mesh, at points where the ground state's bands lie at or near their edges, and where its own levels pointed to a narrower gap. So a place that symmetry doesn't fix is usually taken from those bands, and is only rough.", "Coordinates of k are in the reciprocal axes of the conventional cell."], "structure": {"cell": {"a": 5.489, "c": 4.889}, "sites": [["Ag", "2c", "1/3", "2/3", 0], ["Pd", "1b", 0, 0, 0.5], ["F", "6k", 0.2909, 0, 0.2701]], "relaxed_in": "r²SCAN", "starting_structure": "a guess, made by putting other elements into another crystal's structure, and relaxing or resizing it with learned potentials"}, "values": {"band_gap_eV": 2.27, "gap_type": "indirect", "valence_top_at": "near k = (0.33, 0.33, 0.16)", "conduction_bottom_at": "L", "least_direct_gap_eV": 2.31, "least_direct_gap_at": "L", "band_gap_with_spin_orbit_eV": 2.25}, "ground_state": {"method": "r²SCAN", "program": "dft", "energy_above_hull_meV_per_atom": 0, "band_gap_eV": 1.25, "magnetic_order": "none"}, "notes_on_the_results": {"notes": ["The gap with spin–orbit coupling is HSE06's, less the 0.02 eV that the coupling takes from the gap in r²SCAN on this structure.", "The remaining notes are on the crystal's structure and ground state.", "The crystal's relaxation began in space group P-3 with 9 atoms in the primitive cell, and ended within 0.03 Å of the higher symmetry of space group P-31m."]}, "run_times": {"this_property": ["HSE06 single point with band energies (9 atoms, 150 k-points, bands at 6 k-points): 29 s on 16 vCPUs (AMD EPYC).", "r²SCAN+SOC single point with band energies (9 atoms, 81 k-points, with a search for the band edges over many further k-points): 8 s on 16 vCPUs (AMD EPYC).", "Together these used 9.9 vCPU-minutes.", "Of these, the runs added for a study of the band edges with spin–orbit coupling (methods run: r²SCAN+SOC) used 2.1 vCPU-minutes.", "A calculation may also rest on runs that weren't added for it."]}}